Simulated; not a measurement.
{"material": "amorphous SiO₂/largely crystalline HfO₂ with an oxide layer of 50% Li and 50% Ta", "family": "dipole layers between amorphous silica and largely crystalline hafnia", "design": {"dopant": "Li", "codopant": "Ta", "share": 50}, "added_cations_1e14_per_cm2": {"Li": 3.63, "Ta": 3.63}, "method": "Learned potentials made this structure. NEP89 quenched the two films, and PET-MAD relaxed them, and then, with every mass set to 25 u, melted the middle of the stack at 5000 K, held it at 3200 K for 4.5 ps, cooled it to 1400 K in 9 ps and then to 100 K, and relaxed it. r²SCAN at 500 eV (PAW, Γ point, dipole correction) then relaxed it for up to 12 steps, towards 0.12 eV/Å. Atoms tagged 0 stayed where the potentials put them, and those tagged 2 moved as one body. The undoped stacks' and crystalline oxides' values were calculated beforehand in the DFT code, with the same PAW files. A threshold shift is the vacuum step of a blank, which is the same stack with a layer of HfO₂, less this stack's.", "check_against_measurements": "This method missed its check: for six elements, differences between mean shifts were 0.32 V off, where 0.25 was allowed and predicting no change gives 0.44. That supports a large change's direction, and not its size. The other quantities are unchecked. No measured shift was compared for Li.", "limits": "There is no silicon channel, gate metal or fixed charge, and the layer was put at the interface by hand. The potentials have no explicit long-range electrostatics. PET-MAD's energies favour large dipoles more than r²SCAN's do, so it probably exaggerates differences between layers. The slab's free faces can set its gap. The melt's height is fixed by an assumed volume for each oxide, which the added thickness mostly repeats.", "note": "This is one small glass. Its step scatters from glass to glass by 0.6 to 1.2 V, depending on the layer, so only the mean of many is a prediction. A state's shares are as the DFT code divides it among the atoms, and another division would give other shares.", "zero_of_the_shifts": "The blank only adds HfO₂ to HfO₂, which should shift nothing, yet its vacuum step lies 0.26 ± 0.05 V from that of the stack with no layer, for an unknown cause. So the zero of these shifts is unsure by about that much, and those from the blank were mostly more negative than the measured ones.", "threshold_shift_of_all_cells_V": {"mean": -0.584, "standard_error": 0.069, "cells": 128, "mean_from_the_stack_with_no_layer": -0.319}, "r2SCAN": {"vacuum_step_hafnia_less_silica_eV": -0.178, "slab_gap_eV": 3.976, "highest_filled_state_shares": {"O": 0.95, "Si": 0.0, "Hf": 0.05, "Li": 0.0, "Ta": 0.0}, "lowest_empty_state_shares": {"O": 0.36, "Si": 0.02, "Hf": 0.02, "Li": 0.01, "Ta": 0.59}, "threshold_shift_V": -1.825, "largest_force_left_eV_per_angstrom": 0.108, "dopants": {"Li": {"effective_coordination_number": 2.81, "oxygen_bond_angstrom": 1.943, "share_of_its_oxygens_on_Si": 0.64, "share_of_its_oxygens_on_Hf": 0.27}, "Ta": {"effective_coordination_number": 5.17, "oxygen_bond_angstrom": 1.952, "share_of_its_oxygens_on_Si": 0.56, "share_of_its_oxygens_on_Hf": 0.28}}, "Si_O_Si_bridges": 41, "oxygens_on_one_Si": 14, "O_O_bonds": 0}, "structure_from_the_learned_potentials": {"cell_angstrom": [10.5, 10.5, 30.0], "elements": "O O Si O Si Si Si O O O O Si O O O O O O O Si O Si O Si O Si Si O O Si O Si O O O O O Si O O Si O Si Si O O Si O O O O Si Si O O O Si O Si O O O O O O O O Si O Si Si O Hf O O Hf O Hf O O Hf O Hf O O O O O Hf Hf O O Hf O O O O Hf O O Hf O O O O O O O Hf Hf O O O O Hf O Hf O Hf Hf O O Hf Hf Hf O O Hf O O Hf O Hf O O O O Hf O Hf O O O O O O Li O O O O Li O O Li Ta Ta O O Li O O Ta Ta", "tags": "01110001101101101001010101101101101111000100010111111011000110001001110122111111122221211221121121211211112212212122222112221121222221112211212111111111111111111111", "positions_angstrom": [[1.367, 3.552, 9.512], [0.359, 7.405, 12.797], [6.829, 5.001, 10.047], [3.531, 5.203, 11.947], [2.68, 0.043, 7.717], [1.785, 3.06, 8.016], [7.221, 2.867, 6.401], [4.652, 9.649, 13.417], [9.034, 10.104, 11.351], [1.906, 1.447, 7.949], [6.625, 8.864, 11.842], [5.119, 8.521, 12.339], [5.672, 4.278, 9.104], [0.988, 9.914, 12.289], [5.091, 7.078, 13.109], [3.459, 10.0, 9.063], [8.679, 5.595, 17.077], [0.466, 3.497, 7.091], [2.461, 7.602, 9.043], [9.956, 6.383, 16.478], [6.526, 1.433, 6.0], [3.536, 9.471, 14.652], [8.234, 2.994, 7.753], [7.433, 10.087, 11.059], [9.153, 5.465, 7.023], [5.053, 5.652, 12.292], [8.186, 2.089, 14.789], [6.089, 9.77, 7.234], [6.715, 0.917, 11.519], [8.748, 3.849, 12.129], [8.081, 5.749, 9.341], [0.108, 10.257, 10.994], [1.25, 4.984, 13.328], [5.876, 3.805, 6.614], [0.926, 5.896, 17.017], [7.838, 0.516, 14.519], [5.94, 5.974, 10.968], [0.904, 2.744, 10.844], [10.291, 7.312, 8.336], [7.688, 7.738, 7.811], [4.943, 3.433, 7.924], [9.513, 2.165, 15.788], [8.811, 6.591, 8.144], [9.366, 3.856, 6.871], [3.839, 0.305, 6.569], [3.964, 8.445, 11.19], [5.399, 0.698, 6.966], [2.063, 2.951, 11.952], [9.171, 5.356, 12.539], [5.722, 4.475, 13.159], [2.179, 8.706, 14.213], [0.748, 8.84, 13.468], [10.445, 5.951, 13.378], [5.242, 8.067, 9.024], [9.982, 3.32, 11.268], [9.976, 6.066, 14.883], [3.756, 8.474, 9.595], [8.5, 3.417, 5.481], [6.584, 8.789, 8.401], [3.455, 3.716, 14.122], [3.182, 0.511, 15.03], [1.533, 9.385, 7.42], [3.312, 3.668, 7.714], [7.314, 9.8, 9.45], [8.513, 2.89, 13.395], [0.505, 9.265, 9.813], [5.182, 1.82, 8.156], [0.231, 1.904, 16.858], [7.486, 3.855, 11.027], [2.592, 4.199, 12.857], [1.046, 8.33, 8.599], [0.61, 1.206, 10.503], [8.325, 9.75, 22.984], [4.827, 0.685, 24.512], [6.528, 9.536, 18.928], [1.318, 0.204, 19.102], [1.319, 9.475, 20.841], [4.693, 5.524, 19.134], [8.287, 9.489, 20.845], [10.064, 9.644, 19.016], [10.103, 2.889, 20.377], [10.072, 5.617, 22.703], [1.32, 4.498, 22.988], [3.075, 0.362, 22.7], [3.073, 5.609, 22.694], [1.223, 0.541, 16.935], [10.075, 0.367, 22.692], [4.156, 5.667, 15.76], [1.318, 5.635, 19.075], [6.574, 7.085, 24.085], [1.322, 0.684, 24.513], [3.052, 6.771, 18.817], [4.835, 0.285, 19.121], [1.32, 3.126, 24.463], [4.787, 4.257, 20.825], [10.027, 9.372, 14.367], [4.819, 3.127, 24.466], [8.463, 5.419, 19.021], [3.072, 3.083, 22.506], [4.785, 9.508, 20.86], [6.589, 2.937, 20.325], [8.322, 5.937, 24.519], [2.991, 1.597, 18.635], [1.363, 4.238, 20.841], [1.336, 6.997, 20.647], [1.294, 1.685, 20.501], [10.073, 8.34, 22.506], [6.573, 8.338, 22.502], [6.518, 8.23, 20.452], [10.074, 7.087, 24.091], [4.824, 5.936, 24.508], [4.909, 6.967, 20.518], [10.075, 3.091, 22.505], [8.338, 4.21, 20.836], [3.075, 7.082, 24.081], [3.074, 8.335, 22.497], [10.075, 1.834, 24.086], [6.575, 0.366, 22.695], [6.575, 1.832, 24.09], [3.034, 2.92, 20.356], [10.136, 1.728, 18.412], [8.325, 0.684, 24.512], [1.324, 9.749, 22.984], [3.074, 1.832, 24.091], [10.058, 8.16, 20.395], [6.545, 4.461, 18.923], [8.323, 8.379, 24.458], [3.051, 8.123, 20.368], [4.823, 8.377, 24.456], [8.326, 3.126, 24.46], [4.823, 4.494, 22.988], [6.575, 5.613, 22.696], [8.324, 4.501, 22.99], [3.044, 9.579, 18.944], [8.406, 1.729, 20.453], [8.03, 6.975, 20.265], [1.326, 8.377, 24.457], [4.825, 9.748, 22.984], [4.786, 1.771, 20.51], [8.246, 0.238, 19.057], [1.326, 5.936, 24.514], [10.078, 6.78, 18.975], [6.569, 3.087, 22.509], [5.731, 6.874, 17.847], [6.586, 1.586, 18.74], [4.671, 0.526, 17.117], [6.593, 2.226, 10.344], [6.536, 5.545, 15.402], [3.066, 4.282, 18.855], [6.991, 8.288, 15.42], [4.262, 8.506, 15.726], [6.277, 0.499, 13.334], [10.145, 4.261, 18.956], [6.774, 2.781, 15.324], [6.092, 1.851, 16.897], [3.156, 1.585, 16.623], [8.556, 9.319, 15.618], [9.563, 7.988, 16.537], [8.37, 10.453, 17.048], [2.172, 4.774, 16.018], [1.503, 2.904, 16.536], [4.38, 3.022, 16.403], [5.26, 4.18, 15.032], [5.537, 7.073, 16.035]]}, "structure_after_r2SCAN": {"cell_angstrom": [10.5, 10.5, 30.0], "elements": "O O Si O Si Si Si O O O O Si O O O O O O O Si O Si O Si O Si Si O O Si O Si O O O O O Si O O Si O Si Si O O Si O O O O Si Si O O O Si O Si O O O O O O O O Si O Si Si O Hf O O Hf O Hf O O Hf O Hf O O O O O Hf Hf O O Hf O O O O Hf O O Hf O O O O O O O Hf Hf O O O O Hf O Hf O Hf Hf O O Hf Hf Hf O O Hf O O Hf O Hf O O O O Hf O Hf O O O O O O Li O O O O Li O O Li Ta Ta O O Li O O Ta Ta", "tags": "01110001101101101001010101101101101111000100010111111011000110001001110122111111122221211221121121211211112212212122222112221121222221112211212111111111111111111111", "positions_angstrom": [[1.367, 3.552, 9.512], [0.037, 7.598, 13.042], [6.815, 5.029, 10.058], [3.5, 5.279, 11.875], [2.68, 0.043, 7.717], [1.785, 3.06, 8.016], [7.221, 2.867, 6.401], [4.518, 9.714, 13.424], [9.005, 10.111, 11.333], [1.906, 1.447, 7.949], [6.552, 8.93, 11.872], [5.041, 8.588, 12.369], [5.672, 4.278, 9.104], [0.934, 9.941, 12.3], [5.02, 7.135, 13.103], [3.459, 10.0, 9.063], [8.504, 5.83, 17.185], [0.466, 3.497, 7.091], [2.461, 7.602, 9.043], [9.82, 6.485, 16.514], [6.526, 1.433, 6.0], [3.417, 9.571, 14.688], [8.234, 2.994, 7.753], [7.399, 10.113, 11.06], [9.153, 5.465, 7.023], [5.012, 5.708, 12.291], [8.055, 2.264, 14.864], [6.089, 9.77, 7.234], [6.693, 0.95, 11.518], [8.704, 3.917, 12.162], [8.081, 5.749, 9.341], [0.082, 10.274, 10.988], [1.157, 5.223, 13.151], [5.876, 3.805, 6.614], [0.762, 6.08, 17.161], [7.671, 0.694, 14.612], [5.924, 6.003, 10.971], [0.865, 2.792, 10.871], [10.291, 7.312, 8.336], [7.688, 7.738, 7.811], [4.943, 3.433, 7.924], [9.371, 2.334, 15.866], [8.811, 6.591, 8.144], [9.366, 3.856, 6.871], [3.839, 0.305, 6.569], [3.926, 8.49, 11.186], [5.399, 0.698, 6.966], [2.003, 3.06, 11.993], [9.059, 5.444, 12.563], [5.643, 4.552, 13.208], [2.038, 8.816, 14.299], [0.592, 9.029, 13.591], [10.298, 6.053, 13.45], [5.242, 8.067, 9.024], [9.948, 3.393, 11.3], [9.906, 5.912, 14.984], [3.756, 8.474, 9.595], [8.5, 3.417, 5.481], [6.584, 8.789, 8.401], [3.319, 4.013, 14.16], [3.081, 0.604, 15.099], [1.533, 9.385, 7.42], [3.312, 3.668, 7.714], [7.314, 9.8, 9.45], [8.427, 2.98, 13.432], [0.505, 9.265, 9.813], [5.182, 1.82, 8.156], [0.107, 2.137, 16.931], [7.449, 3.888, 11.05], [2.496, 4.381, 12.831], [1.046, 8.33, 8.599], [0.571, 1.247, 10.531], [8.115, 10.089, 23.11], [4.617, 1.024, 24.637], [6.328, 9.836, 19.058], [1.128, 0.523, 19.247], [1.116, 9.81, 20.971], [4.499, 5.833, 19.239], [8.08, 9.825, 20.962], [9.875, 9.96, 19.152], [9.908, 3.209, 20.51], [9.862, 5.957, 22.828], [1.11, 4.838, 23.114], [2.865, 0.701, 22.825], [2.863, 5.948, 22.819], [1.085, 0.757, 17.029], [9.865, 0.706, 22.817], [4.086, 5.792, 15.997], [1.113, 5.95, 19.225], [6.365, 7.424, 24.21], [1.113, 1.023, 24.638], [2.851, 7.078, 18.959], [4.631, 0.593, 19.275], [1.11, 3.465, 24.588], [4.569, 4.595, 20.935], [9.954, 9.769, 14.454], [4.61, 3.466, 24.592], [8.262, 5.738, 19.14], [2.862, 3.422, 22.632], [4.586, 9.836, 20.987], [6.397, 3.248, 20.44], [8.112, 6.276, 24.644], [2.83, 1.884, 18.733], [1.176, 4.575, 20.954], [1.124, 7.333, 20.781], [1.107, 2.018, 20.628], [9.863, 8.68, 22.631], [6.364, 8.678, 22.627], [6.322, 8.542, 20.59], [9.864, 7.427, 24.216], [4.614, 6.275, 24.633], [4.721, 7.292, 20.616], [9.865, 3.43, 22.63], [8.13, 4.532, 20.957], [2.865, 7.421, 24.207], [2.864, 8.674, 22.623], [9.865, 2.173, 24.212], [6.366, 0.705, 22.82], [6.365, 2.171, 24.215], [2.845, 3.248, 20.466], [10.026, 2.026, 18.486], [8.115, 1.023, 24.638], [1.114, 10.088, 23.109], [2.864, 2.171, 24.216], [9.852, 8.476, 20.521], [6.348, 4.752, 19.05], [8.113, 8.718, 24.583], [2.851, 8.434, 20.501], [4.613, 8.716, 24.581], [8.116, 3.465, 24.585], [4.613, 4.833, 23.113], [6.365, 5.953, 22.822], [8.114, 4.84, 23.115], [2.84, 9.882, 19.085], [8.224, 2.047, 20.525], [7.84, 7.304, 20.39], [1.116, 8.717, 24.582], [4.615, 10.087, 23.109], [4.591, 2.103, 20.644], [8.035, 0.516, 19.164], [1.116, 6.276, 24.639], [9.879, 7.099, 19.087], [6.359, 3.426, 22.634], [5.65, 7.118, 17.964], [6.377, 1.878, 18.847], [4.493, 0.685, 17.249], [6.467, 2.326, 10.48], [6.412, 5.742, 15.395], [2.879, 4.579, 18.936], [6.901, 8.478, 15.488], [4.163, 8.611, 15.749], [6.218, 0.582, 13.344], [9.933, 4.575, 19.101], [6.668, 2.986, 15.402], [5.898, 2.047, 16.976], [2.994, 1.697, 16.698], [8.453, 9.527, 15.69], [9.498, 8.1, 16.41], [8.243, 10.586, 17.165], [2.101, 4.93, 16.322], [1.379, 3.105, 16.57], [4.225, 3.128, 16.389], [5.118, 4.349, 15.095], [5.468, 7.238, 16.144]]}, "run_times": ["melt and quench of 2 cells with the learned potential PET-MAD, 64 runs (164 atoms): 1,994 to 6,087 s each on 4 vCPUs (AMD EPYC, Intel Xeon).", "r²SCAN relaxation, 128 runs (164 atoms): 133 to 857 s each on 16 vCPUs (AMD EPYC, Intel Xeon).", "HSE06 single point, 4 runs (164 atoms): 592 to 781 s each on 16 vCPUs (AMD EPYC, Intel Xeon)."]}